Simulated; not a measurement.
{"formula": "NaCoTiSe3", "space_group": "P2_1/m", "property": "effective masses", "method": {"name": "r²SCAN without spin–orbit coupling or phonons, as the bare bands' conductivity masses, averaged over each edge's carriers at 300 K", "program": "The DFT code and BoltzTraP2 26.3.1", "known_error": "We have no test on magnets, whose masses depend strongly on the functional."}, "notes": ["A carrier's mass is the harmonic mean over directions.", "The distance to the next band is the least at one k-point, among the states within 0.1 eV of the edge.", "The masses are averaged over magnetic domains.", "The moments are held in their order, which a real crystal may have lost at 300 K. Another order, even of nearly the same energy, can halve or double a heavy mass.", "The remaining notes are on the crystal's structure and ground state.", "r²SCAN's large moments can open a gap in a chalcogenide or pnictide of Fe, Co or Ni that is really a metal, as FeSe is, though a real gap may also be over twice as wide.", "r²SCAN can choose the wrong magnetic order, or give one to a crystal that really has none.", "r²SCAN puts the magnetic metals Cr, Fe and Co too low in energy beside many of their compounds, so this crystal's energy above the hull may be too high."], "caution": "Some of these results are doubtful; see the notes after them.", "values": {"electron_mass_mₑ": 0.97, "electron_masses_by_direction_mₑ": {"along b": 0.5, "at 2° from the normal to the bc plane": 1.2, "at 2° from c": 4.3}, "electron_density_of_states_mass_mₑ": 1.3, "effective_density_of_conduction_states_at_300_K_per_cm3": 3.8e+19, "distance_to_the_next_conduction_band_of_its_spin_eV": 0.05, "hole_mass_mₑ": 1.9, "hole_masses_by_direction_mₑ": {"at 6° from [101]": 0.84, "along b": 3.4, "at 5° from [10−1]": 11}, "hole_density_of_states_mass_mₑ": 3.1, "effective_density_of_valence_states_at_300_K_per_cm3": 1.4e+20, "distance_to_the_next_valence_band_of_its_spin_eV": 0.16}, "structure": {"cell": {"a": 7.774, "b": 3.663, "c": 9.35, "beta": 109.39}, "sites": [["Na", "2e", 0.2439, 0.25, 0.2667], ["Co", "2e", 0.0791, 0.25, 0.6023], ["Ti", "2e", 0.694, 0.25, 0.1716], ["Se", "2e", 0.0882, 0.25, 0.8569], ["Se", "2e", 0.5567, 0.25, 0.8676], ["Se", "2e", 0.7476, 0.25, 0.4535]], "relaxed_in": "r²SCAN", "starting_structure": "a calculated one from the Alexandria database"}, "ground_state": {"method": "r²SCAN", "program": "dft", "energy_above_hull_meV_per_atom": 1, "magnetic_order": "antiferromagnetic"}, "notes_on_the_results": {"notes": ["The gap of these bands, 0.30 eV, is well under HSE06's, 0.79, but HSE06 can overstate the gaps of such compounds, so either may be the nearer.", "The real crystal may be a metal, without these band edges.", "The magnetic cell is twice as large as the crystal's primitive cell. That folds the bands, so the next band can be the same one, brought from another wavevector.", "The remaining notes are on the crystal's structure and ground state.", "In its magnetic order, a distortion shifts atoms by up to 0.01 Å, which is averaged out in the structure that is given."]}, "run_times": {"this_property": ["r²SCAN single point with band energies, 5 runs (24 atoms, 96 k-points, spin-polarised): from 1.8 min (bands at 61 k-points) to 4.1 min (bands at 320 k-points) on 16 vCPUs (Intel Xeon), summing to 16 min.", "BoltzTraP2, band interpolation and Boltzmann transport (24 atoms, 12 bands, 581 irreducible k-points): 8 s on 4 vCPUs (AMD EPYC).", "Together these used 4.4 vCPU-hours."]}}